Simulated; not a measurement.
{"formula": "ScGe2", "space_group": "Cmcm", "property": "dilute substitutional solute", "of": {"solute": "Fe"}, "method": {"name": "r²SCAN supercell, relaxed in a fixed cell and corrected for its strain", "program": "dft", "known_error": "In pure non-magnetic metals, plain r²SCAN missed 22 measured heats of solution by 0.13 eV on average and up to 0.5, 32 changes of volume by 0.6 Å³ and up to 3.8, with transition metals' the worst, and 18 bindings with a vacancy by 0.07 eV and up to 0.2, and all three heats at saturation were 0.3 to 0.7 eV too high; no compound was checked."}, "notes": ["One atom of Fe took the place of one of Ge or Sc in a supercell of 54 atoms that repeats every 9.5 Å, and the atoms were relaxed in the fixed cell. Each of three unlike sites was calculated.", "An element's sites are numbered in the order in which the structure lists them."], "structure": {"cell": {"a": 3.862, "b": 15.099, "c": 3.786}, "sites": [["Sc", "4c", 0, 0.103, 0.25], ["Ge", "4c", 0, 0.4444, 0.25], ["Ge", "4c", 0, 0.7482, 0.25]], "relaxed_in": "r²SCAN", "starting_structure": "a calculated one from the Materials Project"}, "values": {"replaces": "Ge", "site": ["Ge", "4c", 0, 0.4444, 0.25], "heat_of_solution_from_its_element_eV": 1.2, "chemical_potential_of_the_replaced_atom_for_that_heat_from_its_element_eV": 0.0, "heat_of_solution_at_saturation_eV": 1.36, "change_of_volume_Å3_per_solute_atom": -0.9, "solute_moment_μB": 2.7}, "ground_state": {"method": "r²SCAN", "program": "dft", "energy_above_hull_meV_per_atom": 21, "magnetic_order": "none"}, "notes_on_the_results": {"notes": ["Its heat of solution on Ge1 is 1.20 eV, counted from ferromagnetic bcc Fe (space group Im-3m). By these energies the host lies above a mixture of other phases, and so can't grow in equilibrium. The conditions that those would set stand in for its growth, with a chemical potential, counted from the element at 0 K, of 0.00 eV for Ge. The heat would be 1.34 eV on Ge2 and 1.55 eV on Sc. At saturation the heat on Ge1 is 1.36 eV, with chemical potentials, counted from the elements at 0 K, of −0.16 eV for Fe and 0.00 eV for Ge, in equilibrium with elemental Ge, solid ScGe from the Materials Project and solid ScFe₆Ge₆ from the Materials Project. The higher the heat at saturation, the less dissolves. The host lies 21 meV per atom above its competing phases of other formulas, and is taken as level with them for the chemical potentials, which is a convention: setting them by the host and some of those phases could move a heat by many times that much. r²SCAN puts the magnetic metal Fe too low in energy beside many of its compounds, so a heat that is counted from it may be some tenths of an eV too high, above all where the solute loses its moment.", "With the Fe on Ge1, relaxing moves the nearest atoms: 2 Ge by 0.48 Å inwards; 4 Sc by 0.12 Å outwards. The Fe ends 0.79 Å off the site, and as nearest neighbours has 6 Ge at 2.60 to 2.83 Å and 4 Sc at 2.82 Å. By the cell's stress and the host's bulk modulus, each atom of Fe would shrink the crystal by 0.9 Å³, or 5% of a mean atom's volume. The Fe has a moment of 2.68 μB. A real solute's may fluctuate or be screened, which this calculation can't show, and its size and heat depend on it. The cell has a net moment of 2.38 μB, along the solute's.", "On Ge2 the Fe would change the volume by −2.4 Å³, has a moment of 2.96 μB, and has 6 Ge at 2.59 to 3.16 Å and 4 Sc at 2.85 to 3.16 Å. On Sc it would change the volume by −7.4 Å³, has a moment of 3.07 μB, and has 10 Ge at 2.72 to 3.31 Å.", "No site between the atoms was calculated. Each cell was relaxed again after the Fe had been pushed 0.3 Å off its place, so that no symmetry could hold it. That gained no more than 0.02 eV. A lower form may still have been missed. Zero-point motion and the entropy of vibrations are left out.", "The remaining notes are on the crystal's structure and ground state.", "An estimate puts this formula's other structure higher. It rests on a stored DFT result in the DFT code's r²SCAN."]}, "run_times": {"this_property": ["Choice of a supercell: 2 s on 16 vCPUs (AMD EPYC).", "r²SCAN single point (6 atoms, 1,296 k-points): 15 s on 4 vCPUs (AMD EPYC).", "r²SCAN single point, 2 runs (6 atoms, 1,296 k-points): 17 to 18 s each on 4 vCPUs (AMD EPYC).", "r²SCAN single point, 8 runs (54 atoms, spin-polarised): from 48 s (16 k-points) to 9.9 min (144 k-points) on 16 vCPUs (AMD EPYC), summing to 27 min.", "r²SCAN relaxation in a fixed cell, 13 runs (54 atoms, 16 k-points): from 26 s (4 steps) to 4.5 min (spin-polarised, 5 steps) on 16 vCPUs (AMD EPYC), summing to 20 min.", "Together these used 13 vCPU-hours.", "Its runs, timed or not, include those on the perfect crystal, but not any shared ones behind its elements' energies and its competing phases."]}}